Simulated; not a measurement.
{"formula": "In2Ge2O7", "space_group": "Fd-3m", "property": "point defect", "of": {"defect": "interstitial Ge"}, "method": {"name": "r²SCAN supercell at one k-point, searched from several starting structures in PBEsol, relaxed in VASP, given its energies by single points in our DFT code, corrected for its size, and set against HSE06's band edges", "program": "VASP 6.6.1 for the supercells' structures, with our DFT code for their energies, our DFT code for the band edges and the permittivity, and pydefect 0.10.1 for the correction", "known_error": "This sort of defect wasn't checked systematically, but donors' levels deeper than 0.1 eV were 0.4 eV from measured ones on average, and anion vacancies' 0.6 eV; formation energies were 0.5 eV off for Schottky and Frenkel pairs, nearly all in halides, and a like calculation of neutral oxygen vacancies was 0.8 eV off. All those tests but the oxygen vacancies' had VASP's energies for the supercells, and not our DFT code's. The cells weren't relaxed again in our DFT code, which would usually change the energies only slightly."}, "notes": ["The remaining notes are on the crystal's structure and ground state.", "The gap of an oxide of Zn, Cd, In or tetravalent Sn in r²SCAN is often half the real one."], "caution": "Some of these results are doubtful; see the notes after them.", "values": {"host_band_gap_eV": 3.09, "stable_charges": [4, 2, 1, 0], "further_charges_may_be_stable": true, "transition_levels": [{"charges": "+4/+2", "above_valence_band_eV": 2.25, "below_conduction_band_eV": 0.83}, {"charges": "+2/+1", "above_valence_band_eV": null, "below_conduction_band_eV": null}, {"charges": "+1/0", "above_valence_band_eV": 3.08, "below_conduction_band_eV": 0.01, "kind": "shallow donor"}], "formation_energy_with_fermi_level_at_valence_band_top_eV": {"+4": -6.0, "+2": -1.5, "+1": null, "0": 4.64}, "formation_energy_with_fermi_level_in_mid_gap_eV": 0.17, "growth_for_these_energies": {"favours_the_defect": "most", "chemical_potentials_from_elements_at_0_K_eV": {"Ge": 0.0}, "in_equilibrium_with": ["elemental Ge"]}, "opposite_growth": {"chemical_potentials_from_elements_at_0_K_eV": {"Ge": -3.3}, "in_equilibrium_with": ["O₂ gas at 1000 K and 1 bar", "solid In₂O₃ from the Materials Project"], "adds_to_formation_energy_eV": 3.3}}, "structure": {"origin_choice": 2, "cell": {"a": 9.738}, "sites": [["In", "16c", 0, 0, 0], ["Ge", "16d", 0.5, 0.5, 0.5], ["O", "8a", 0.125, 0.125, 0.125], ["O", "48f", 0.4214, 0.125, 0.125]], "relaxed_in": "r²SCAN", "starting_structure": "a calculated one from the Materials Project"}, "ground_state": {"method": "r²SCAN", "program": "our DFT code", "energy_above_hull_meV_per_atom": 0, "magnetic_order": "none"}, "notes_on_the_results": {"notes": ["Charges from +4 to 0 were calculated, in a supercell of 88 atoms whose images lie 9.7 Å apart. There, at one mean-value k-point, away from Γ, VASP relaxed 19 defect structures with PBEsol, and then, with r²SCAN, the best at each charge that the defect held. A relaxation stops, often at its first step in the second functional, once it is predicted to gain under 4 meV more in the first or 8 meV in the second, and that gain is counted. One that runs out of steps may have up to 50 meV left. The size correction (after Kumagai and Oba) uses a static permittivity of 19.8.", "Aligned by the mean electrostatic potential, HSE06's valence-band top lies 0.80 eV below r²SCAN's, and its conduction-band bottom 0.21 eV above r²SCAN's, whose gap is 2.07 eV with the supercell's settings. Unless it is said below, a deep level stays put while those edges move, so its depth changes by that edge's shift.", "The formation energies and levels are from single points in our DFT code with r²SCAN, at the same k-point, on the structures that VASP relaxed: the perfect cell's and the defect's at charges of +4, +3, +2 and 0. The elements' energies are our DFT code's too, as the chemical potentials are. The structures, the spins, the orbitals that decide which states count, the trapped electron's binding and the band masses are VASP's. So are r²SCAN's own gap and band edges above.", "The level (+4/+2) is where those two charges cross, but the charge +3 may be stable between them, since the search for a trapped electron found only one that has at most a quarter of its orbital on any one atom, and whose depth this method can't give. Such a carrier can still be a small polaron that one atom shares with its neighbours. By r²SCAN or r²SCAN+rVV10, with the self-interaction taken out, most that we examined had over two thirds of their orbital on seven atoms. The charge of +2 may not be stable at all, since the state at a charge of +3 may lie lower. The level (+1/0) is shallow: no deeper state of its electron was found by a search that began in PBEsol, and a hydrogen-like model with a calculated band mass of 0.23 free-electron masses binds it by under 0.01 eV.", "At a charge of +2, it has 4 O at 1.88 to 2.00 Å. At a charge of +4, it has 6 O at 1.86 to 1.99 Å.", "No run was made at a negative charge, since the search stops where PBEsol shows no level of the defect's own for more electrons, so such a state isn't ruled out.", "These further numbers aren't settled. A state at a charge of +3 isn't counted, since a carrier might trap itself more deeply. If it is counted, then by r²SCAN's own states, at +4, +3, +2 and 0, the metastable (+4/+3) lies 0.46 eV below the conduction-band bottom. At a charge of +3 the search for a trapped electron found one that is bound by 1.04 eV, but only 22% of it lies on its leading atom. The distortion that traps the electron costs 1.44 eV, so that its light would peak at 0.60 eV.", "O₂ is taken as no richer than at 1000 K and 1 bar, and all else is at 0 K. With the Fermi level near enough to the valence-band top its energy is below zero, so it would form until it had pushed the Fermi level back.", "The size correction reaches 2.0 eV, so the energy at a charge of +4 is less sure. Only its likeliest places were calculated, so a lower one may have been missed. Only the nearest neighbours are listed, so longer bonds may be left out. HSE06 often makes so wide a gap too narrow, by a few tenths of an eV or, in the widest, by over 2 eV, so levels may lie further from one edge or both than is given, and one just inside the true gap may be missed. The edges' error also passes into the formation energies of charged states, and of those with a shallow or localised carrier.", "At some charges this defect may be lower with a carrier that traps itself beside it, since such a trap wasn't sought at every charge. So the values that this is likeliest to change aren't given, and the others are for the structures that were found."]}, "run_times": {"this_property": ["Our DFT code, r²SCAN single point, 6 runs: from 5 s (22 atoms, 4×4×4 k-mesh) to 52 s (89 atoms, 1 k-point, spin-polarised, charged cell) on 4 vCPUs, summing to 3.1 min.", "Our DFT code, HSE06 single point with band energies (22 atoms, 4×4×4 k-mesh, bands at 1 k-point): 37 s on 16 vCPUs (AMD EPYC).", "Our DFT code, r²SCAN single point with band energies (22 atoms, 5×5×5 k-mesh, bands at 4 k-points): 7 s on 4 vCPUs (AMD EPYC 9R45).", "Our DFT code, r²SCAN DFPT Γ-point phonons, permittivity and Born charges with their ground state (22 atoms, 4×4×4 k-mesh, further k-points of its own for the field's response): 2.2 min on 4 vCPUs (Intel Xeon).", "pydefect, finite-size charge corrections, 22 runs: 2 to 6 s each on 4 vCPUs (AMD EPYC), summing to 62 s.", "Its runs, timed or not, include those on the perfect crystal, and any on an element, but not those behind its hull of competing phases."]}}